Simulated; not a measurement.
{"formula": "MnGeN2", "space_group": "Pna2_1", "property": "lattice thermal conductivity", "of": {"temperature_K": 600}, "method": {"name": "the phonons' Boltzmann equation with three-phonon, four-phonon and isotope scattering but none by spins, and wave-like tunnelling between branches, on forces from r²SCAN", "program": "The DFT code, phono3py 4.13 and FourPhonon 1.3, with our own scripts for the force constants", "known_error": "In our test of r²SCAN near 300 K on 44 crystals that are bonded in three dimensions, it lay typically 13% above single crystals' measured values and 50% above polycrystals', and one in ten was off by a factor of 2. None of those was a metal or a magnet, or held hydrogen."}, "notes": ["The crystal is taken as perfectly ordered, and any mixing of its elements on one kind of site, as in a solid solution, would usually lower the conductivity, and greatly if their masses differ widely.", "The conductivity is a mean over directions, for the perfect lattice as it is at 0 K, whether or not that survives to this temperature.", "The force constants were fitted to the forces in 86 randomly displaced supercells, with Born charges found by perturbation theory with PBEsol+U, on the crystal as relaxed in that, with a U of 3.9 eV on Mn.", "The forces are those of the antiferromagnetic state that was calculated, at 0 K. Heat that the spins carry is left out, and so is their scattering of phonons. That scattering would lower the lattice's part, above all where the spins are disordered. In our test at 300 K, MnF₂, MnO and MnTe, and NiO and Fe₂O₃ with a U, came out at 0.7 to 1.4 times their measured conductivities, but Cr₂O₃ at 3.4 times.", "The strongest bonds set the cubic forces' share, which says little of a loosely held atom.", "The carriers' medians are weighted by the heat that each mode carries, and that of the free path needn't be the product of the other two. These medians follow whichever modes still carry the heat, so more scattering can raise them.", "Branches are counted from the lowest at each wavevector.", "The phonons' mesh has 441 wavevectors, and a listed mode's share of the heat is that of all its equivalent wavevectors together. The modes nearest Γ also stand for the longer waves that the mesh misses, so their shares, and those of the lowest frequencies, depend on the mesh.", "Tunnelling between branches is in the conductivity, and is left out of the shares of the heat and of the medians.", "The grains' walls are taken to scatter every phonon. The values by axis within one grain have the bulk crystal's tunnelling.", "The heat capacity and the diffusivity too are the vibrations' alone.", "Wavevectors q are in the reciprocal axes of the conventional cell.", "The remaining notes are on the crystal's structure and ground state.", "A real form can lie above another if it is made at high pressure or temperature. DFT can also misrank two forms, as r²SCAN puts rutile above anatase, and hcp Co above bcc.", "r²SCAN can choose the wrong magnetic order, or give one to a crystal that really has none."], "caution": "The crystal's structure or ground state is in some doubt; see the notes after the results.", "structure": {"cell": {"a": 5.451, "b": 6.61, "c": 5.256}, "sites": [["Mn", "4a", 0.0781, 0.125, 0], ["Ge", "4a", 0.0722, 0.625, 0.0008], ["N", "4a", 0.0625, 0.6048, 0.355], ["N", "4a", 0.1018, 0.1459, 0.3978]], "relaxed_in": "r²SCAN", "starting_structure": "a calculated one from the Materials Project"}, "values": {"conductivity_W_per_m_K": 18, "conductivity_by_axis_W_per_m_K": {"a": 19, "b": 17, "c": 20}, "isotopically_pure_conductivity_W_per_m_K": 19, "conductivity_in_100_nm_grains_W_per_m_K": 9.1, "conductivity_by_axis_within_one_100_nm_grain_W_per_m_K": {"a": 9.2, "b": 8.2, "c": 9.9}, "frequency_below_which_heat_is_carried_in_100_nm_grains_cm-1": {"50%": 96, "90%": 219}, "percent_of_heat_by_the_lowest_three_branches_in_100_nm_grains": 69, "lattice_thermal_diffusivity_mm2_per_s": 5.8, "isochoric_heat_capacity_MJ_per_m3_K": 3.18, "heat_carriers": {"median_free_path_nm": 97, "median_speed_km_per_s": 3.4, "median_lifetime_ps": 27, "percent_of_heat_capacity_that_carries_half_the_heat": 0.79}, "frequency_below_which_heat_is_carried_cm-1": {"50%": 77, "90%": 167}, "percent_of_heat_by_frequency_cm-1": {"0 to 50": 20, "50 to 75": 25, "75 to 100": 28, "100 to 125": 13, "125 to 150": 2, "150 to 175": 2, "175 to 200": 2, "200 to 225": 3, "over 225": 5}, "percent_of_heat_by_branch": {"1": 30, "2": 28, "3": 26, "4": 3, "5": 1, "6": 0, "7 to 48": 12}, "modes_that_carry_the_most_heat": [{"branch": 3, "at": "q = (1/7, 1/7, 1/9)", "equivalent_wavevectors": 8, "frequency_cm-1": 91, "speed_km_per_s": 6.4, "lifetime_ps": 25, "percent_of_heat": 3.2}, {"branch": 3, "at": "q = (1/7, 0, 1/9)", "equivalent_wavevectors": 4, "frequency_cm-1": 75, "speed_km_per_s": 6.5, "lifetime_ps": 40, "percent_of_heat": 3.2}, {"branch": 3, "at": "q = (0, 1/7, 0)", "equivalent_wavevectors": 2, "frequency_cm-1": 51, "speed_km_per_s": 7.0, "lifetime_ps": 68, "percent_of_heat": 3.1}, {"branch": 3, "at": "q = (1/7, 1/7, 0)", "equivalent_wavevectors": 4, "frequency_cm-1": 78, "speed_km_per_s": 6.6, "lifetime_ps": 32, "percent_of_heat": 2.6}, {"branch": 3, "at": "q = (0, 1/7, 1/9)", "equivalent_wavevectors": 4, "frequency_cm-1": 71, "speed_km_per_s": 6.8, "lifetime_ps": 35, "percent_of_heat": 2.6}, {"branch": 3, "at": "q = (0, 0, 1/9)", "equivalent_wavevectors": 2, "frequency_cm-1": 54, "speed_km_per_s": 7.6, "lifetime_ps": 50, "percent_of_heat": 2.6}, {"branch": 3, "at": "q = (1/7, 0, 0)", "equivalent_wavevectors": 2, "frequency_cm-1": 60, "speed_km_per_s": 6.7, "lifetime_ps": 48, "percent_of_heat": 2.6}, {"branch": 1, "at": "q = (1/7, 1/7, 1/9)", "equivalent_wavevectors": 8, "frequency_cm-1": 48, "speed_km_per_s": 3.5, "lifetime_ps": 57, "percent_of_heat": 2.3}], "heat_capacity_weighted_anharmonic_linewidth_percent_of_frequency": 1.6, "cubic_forces_at_classical_thermal_displacements_percent_of_harmonic": 22, "four_phonon_percent_of_heat_carrying_phonons_scattering": 11, "tunnelling_percent_of_conductivity": 2}, "ground_state": {"method": "r²SCAN", "program": "dft", "energy_above_hull_meV_per_atom": 7, "magnetic_order": "antiferromagnetic"}, "notes_on_the_results": {"notes": ["The conductivity would be 12% higher without four-phonon scattering, and 1% lower in the relaxation-time approximation.", "Our own correction for the longest sound waves, which phono3py's mesh samples poorly, gives 15% of the conductivity.", "Tunnelling isn't calculated again for the mean values without four-phonon scattering, with one isotope of each element and in grains, but is held at 0.30 W/(m K).", "By the fitted force constants, the lowest optical mode at Γ is 122 cm⁻¹, moving the atoms mostly along b, with 58% of its kinetic energy on Mn, 27% on Ge and 14% on N; and the lowest mode of the waves that double the cell, at q = (0, 1/2, 0), is 85 cm⁻¹, with 46% of its kinetic energy on Ge, 39% on Mn and 15% on N.", "A separate calculation of its harmonic spectrum, by frozen waves, found no imaginary mode at its own wavevectors.", "The remaining notes are on the crystal's structure and ground state.", "The crystal lies 7 meV per atom above another structure of this formula, one from our own calculations in space group I-42d.", "Without a U, the gap in r²SCAN of a compound with moments on an open d shell can be several times too narrow."]}, "run_times": {"this_property": ["Drawing of randomly displaced supercells: 3 s on 4 vCPUs (AMD EPYC).", "r²SCAN single point, 90 runs (spin-polarised): from 12 s (48 atoms, 12 k-points) to 89 s (80 atoms, 18 k-points) on 16 vCPUs, summing to 54 min.", "PBEsol+U single point (16 atoms, 54 k-points, spin-polarised): 19 s on 4 vCPUs (AMD EPYC).", "PBEsol+U single point (16 atoms, 200 k-points, spin-polarised): 18 s on 16 vCPUs (AMD EPYC).", "PBEsol+U relaxation (16 atoms, 54 k-points, spin-polarised, 5 steps): 14 s on 16 vCPUs (AMD EPYC).", "PBEsol+U single point with band energies, 2 runs (16 atoms, 200 k-points, spin-polarised): 26 s (bands at 87 k-points) and 28 s (bands at 10 k-points) on 16 vCPUs (AMD EPYC).", "PBEsol+U DFPT permittivity and Born charges with their ground state (16 atoms, 72 k-points, 576-point k-mesh for the field's response in a reduced basis, spin-polarised): 11 min on 32 vCPUs (AMD EPYC).", "phono3py and FourPhonon, phonon Boltzmann transport with three-phonon scattering and randomly sampled four-phonon processes, after a fit of force constants to given forces (16 atoms, 441 three-phonon q-points): 3.2 min on 16 vCPUs (AMD EPYC).", "Together these used 21 vCPU-hours."]}}